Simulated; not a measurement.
{"formula": "BaIrO3", "space_group": "C2/m", "property": "dielectric response", "method": {"name": "PBEsol+U (U = 2.5 eV on Ir) perturbation theory, at 0 K", "program": "dft", "known_error": "In our tests of PBEsol on magnetic insulators, nearly all with a U, the electronic permittivity was typically 17% above the measured one (17 crystals, whose mean errors ran from 5 to 40%), and the static one typically 15% off, mostly too high, and at worst by about 43% (19, many measured at room temperature), but no tested crystal had a moment on a 4d or 5d metal."}, "notes": ["HSE06, or a U, can also open a gap in a crystal that is really a metal, and an insulator's response then doesn't apply to it.", "The remaining notes are on the crystal's structure and ground state.", "A real form can lie above another if it is made at high pressure or temperature. DFT can also misrank two forms, as r²SCAN puts rutile above anatase, and hcp Co above bcc.", "Without a U, r²SCAN can turn an insulating oxide or halide with moments into a metal.", "r²SCAN can give a metal moments that are too large, or that the real one lacks, and can choose the wrong order."], "caution": "The crystal's structure or ground state is in some doubt; see the notes after the results.", "values": {"static_permittivity": null, "electronic_permittivity": null, "ionic_permittivity": null, "refractive_index": null, "principal_refractive_indices": null, "birefringence": null, "reflectance_below_the_gap": null, "electronic_polarisability_Å3_per_formula_unit": null, "static_permittivity_tensor": null, "electronic_permittivity_tensor": null, "born_charges_e": null, "infrared_active_frequencies_cm-1": null, "permittivity_that_each_adds": null, "other_optical_frequencies_cm-1": null, "highest_polar_longitudinal_frequency_cm-1": null}, "structure": {"cell": {"a": 10.083, "b": 5.759, "c": 14.894, "beta": 103.37}, "sites": [["Ba", "4i", 0.1339, 0, 0.426], ["Ba", "4i", 0.2708, 0, 0.7488], ["Ba", "4i", 0.3525, 0, 0.0765], ["Ir", "2a", 0, 0, 0], ["Ir", "2d", 0, 0.5, 0.5], ["Ir", "4i", 0.0366, 0, 0.174], ["Ir", "4i", 0.4222, 0, 0.3257], ["O", "4i", 0.1425, 0, 0.9239], ["O", "4i", 0.2146, 0, 0.27], ["O", "4i", 0.3855, 0, 0.596], ["O", "8j", 0.0471, 0.251, 0.7616], ["O", "8j", 0.1023, 0.232, 0.0935], ["O", "8j", 0.1137, 0.2601, 0.5836]], "relaxed_in": "r²SCAN", "starting_structure": "a measured one from the Crystallography Open Database"}, "ground_state": {"method": "r²SCAN", "program": "dft", "energy_above_hull_meV_per_atom": 11, "magnetic_order": "antiferromagnetic", "kind_of_order_is_decided_in_this_method": false}, "notes_on_the_results": {"notes": ["No permittivity is given. Perturbation theory here doesn't take r²SCAN with spin, so the crystal was relaxed again in PBEsol+U, with a U of 2.5 eV on Ir. These results are for that crystal, and the structure that is given is the one from which it began. The new cell is 2.1% smaller. In PBEsol+U the crystal has no gap, so it screens a steady field completely.", "The crystal has no gap in r²SCAN, and a separate run found one of 0.53 eV in HSE06. In our tests on eight semiconductors of Ru or Ir, HSE06's gaps were 0.3 eV wider than measured on average, and r²SCAN's were the nearer in six. That gap is without spin–orbit coupling, which could narrow or close it.", "The remaining notes are on the crystal's structure and ground state.", "The crystal lies 11 meV per atom above another structure of this formula, one from our own calculations in space group Pnma.", "The magnetic order is undecided, since the lowest states are too close to rank with confidence."]}, "run_times": {"this_property": ["PBEsol+U single point, 8 runs (30 atoms, 24 k-points, spin-polarised): 1.9 to 4.0 min each on 4 vCPUs (AMD EPYC), summing to 24 min.", "PBEsol+U single point (30 atoms, 243 k-points, spin-polarised): 96 s on 16 vCPUs (AMD EPYC).", "PBEsol+U search for the lowest filling of the orbitals (30 atoms, 9 k-points, spin-polarised, light settings): 4.9 min on 4 vCPUs (AMD EPYC).", "PBEsol+U relaxation, 2 runs (30 atoms, 98 k-points, spin-polarised): 3.5 min (6 steps) and 5.8 min (9 steps) on 16 vCPUs (AMD EPYC).", "PBEsol+U single point with band energies (30 atoms, 243 k-points, bands at 164 k-points, spin-polarised): 2.9 min on 16 vCPUs (AMD EPYC).", "Together these used 5.6 vCPU-hours."]}}